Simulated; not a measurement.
{"formula": "BaMg4Mn6O15", "space_group": "Im-3m", "property": "magnetic ordering temperature, exchange couplings and magnons", "method": {"name": "r²SCAN linear response, with a classical Monte Carlo", "program": "The DFT code and UppASD 6.0.2"}, "notes": ["The spins are turned slightly, with all the electrons free to relax, and the energy is mapped on E = −Σ J e·e over pairs of unit vectors, so a positive J favours parallel spins.", "The response leaves out the U with which the crystal was relaxed.", "The Curie–Weiss temperature is much rougher than an ordering temperature, and can have the wrong sign where couplings compete.", "A coupling's neighbours are the number of such pairs that an atom of its first site has, on average.", "An element's sites are numbered as they come in the structure.", "The remaining notes are on the crystal's structure and ground state.", "r²SCAN+U can choose the wrong magnetic order, or give one to a crystal that really has none."], "caution": "Some of these results are doubtful; see the notes after them.", "structure": {"cell": {"a": 8.273}, "sites": [["Ba", "2a", 0, 0, 0], ["Mg", "8c", 0.25, 0.25, 0.25], ["Mn", "12d", 0.25, 0, 0.5], ["O", "6b", 0, 0.5, 0.5], ["O", "24h", 0, 0.266, 0.266]], "relaxed_in": "r²SCAN+U (U = 1.7 eV on Mn)", "starting_structure": "a guess, made by putting other elements into another crystal's structure, and relaxing or resizing it with learned potentials"}, "values": {"curie_temperature_K": 301, "mean_field_temperature_K": 532, "curie_weiss_temperature_K": 532, "model_keeps_the_order": true, "magnon_bandwidth_meV": 143, "spin_wave_stiffness_meV_Å2": 100, "exchange_stiffness_pJ_per_m": 3.1, "mean_spins_with_what_they_induce_μB": {"Mn": 3.67}, "chief_couplings": [{"pair": "Mn–Mn", "distance_Å": 2.93, "neighbours": 4, "J_meV": 10.8}, {"pair": "Mn–Mn", "distance_Å": 4.14, "neighbours": 2, "J_meV": 53.3}, {"pair": "Mn–Mn", "distance_Å": 6.54, "neighbours": 8, "J_meV": 0.8}, {"pair": "Mn–Mn", "distance_Å": 8.27, "neighbours": 2, "J_meV": -9.7}, {"pair": "Mn–Mn", "distance_Å": 8.27, "neighbours": 4, "J_meV": 0.0}]}, "ground_state": {"method": "r²SCAN+U", "program": "dft", "energy_above_hull_meV_per_atom": 2, "magnetic_order": "ferromagnetic"}, "notes_on_the_results": {"notes": ["An oxide or a halide without a gap is often a false metal, whose couplings can be far from the real crystal's.", "In this calculation it is a metal. The moment on O1 (0.20 μB) counts as induced, and not as a spin. Induced moments are by Hirshfeld's partitioning.", "All of one atom's couplings add up to: Mn +138 meV. The model fades them out between 12 and 24 Å, and each sum is of the faded ones, though the chief couplings are given whole.", "In the model this order is stable against every small turn, so no spiral, canting or other order lies lower.", "The magnons are from linear spin-wave theory without anisotropy. The higher magnons would be broadened by the electrons' spin flips.", "The response is on a k-mesh of 343 points, with a smearing of 0.1 eV.", "A metal's distant couplings converge slowly. In our test on 142 metals of up to 16 atoms, by the force theorem, a k-mesh 1.5 times as fine, with the couplings faded out by 36 Å, changed the mean-field temperature by a median 1%. It changed those stiffnesses and magnon speeds that we would give as values by a median 3%, and one in ten by over 14%, and it reversed the order's stability against small turns in 9 of the metals.", "The remaining notes are on the crystal's structure and ground state.", "The crystal's relaxation began in space group R32 with 26 atoms in the primitive cell, and ended within 0.03 Å of the higher symmetry of space group Im-3m.", "The crystal comes out as a metal with its U, which suits insulators: a U favours moments, and an order of charges or orbitals that would open a gap can be missed."]}, "run_times": {"this_property": ["r²SCAN single point (26 atoms, 4×4×4 k-mesh, spin-polarised, light settings): 2.4 min on 4 vCPUs (AMD EPYC).", "r²SCAN single point with exchange couplings (26 atoms, 7×7×7 k-mesh, spin-polarised): 8.1 min on 16 vCPUs (Intel Xeon).", "UppASD, classical Heisenberg Monte Carlo temperature scan with the model's ground state and spin waves (6 spins and 3,678 couplings per cell, supercells of some thousands of spins): 7.9 min on 2 vCPUs (AMD EPYC).", "Together these used 2.6 vCPU-hours."]}}